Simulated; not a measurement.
{"formula": "RhCu5", "space_group": "C2/m", "property": "Bader charges", "method": {"name": "r²SCAN, with Bader's analysis of the density", "program": "our DFT code", "known_error": "In our tests on over 100 crystals, our DFT code's and VASP's mean charges of an element differed by 0.01 e in the median, and by about 0.3 e at most, in perchlorates, where our DFT code's match a calculation with all the electrons."}, "notes": ["A Bader charge is not an oxidation state: in a salt it's usually smaller, and in an alloy it also counts how the atoms share the space.", "Our own script averages the atoms' charges, and gives any maximum of the density on a bond between two like atoms of a non-metal or metalloid to those atoms.", "Electrons between the atoms, as in an electride, count as an atom's unless the density has a maximum there."], "structure": {"cell": {"a": 7.998, "b": 3.654, "c": 5.119, "beta": 107.07}, "sites": [["Rh", "2a", 0, 0, 0], ["Cu", "2c", 0, 0, 0.5], ["Cu", "4i", 0.3301, 0, 0.6623], ["Cu", "4i", 0.3342, 0, 0.1722]], "relaxed_in": "r²SCAN", "starting_structure": "a calculated one from the Alexandria database"}, "values": {"mean_charges_e": {"Rh": -0.4, "Cu": 0.08}, "mean_basin_volumes_Å3": {"Rh": 15.5, "Cu": 11.2}}, "ground_state": {"method": "r²SCAN", "program": "our DFT code", "energy_above_hull_meV_per_atom": 15, "magnetic_order": "none"}, "run_times": {"this_property": ["Our DFT code, r²SCAN single point with Bader charges (6 atoms, 1,280 k-points): 50 s on 4 vCPUs (AMD EPYC)."]}}